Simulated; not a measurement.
{"formula": "CuAuZn2", "space_group": "Fm-3m", "property": "shifts of the vibrations at Γ with pressure", "method": {"name": "harmonic modes at Γ, from force constants by perturbation theory in r²SCAN, in cells with 2% less and more volume, with the shape and atoms relaxed", "program": "The DFT code, with our own scripts for the modes and their slopes", "known_error": "In our only test on a metal, Sb, the slope was nearly twice the measured one, while in 14 insulators without moments, half of 62 measured slopes, all under 10 cm⁻¹ per GPa, were met within 0.4."}, "notes": ["A Grüneisen parameter is −d ln ν/d ln V, and a slope is that times the frequency over the bulk modulus, both at zero pressure and 0 K.", "In our tests, two codes' Grüneisen parameters differed by up to 0.15 for lines above 170 cm⁻¹, and mostly by up to 0.4 for those from 90 to 150, and none under 90 was compared. For a line near 90 cm⁻¹ that pressure softens fast, they were −5.9 and −4.4.", "In our tests on 20 non-magnetic metals in r²SCAN, 1.5 times the k-points along each axis changed the highest line's Grüneisen parameter by 3% or less in 18, and by 10 and 14% in the other two.", "The k-points can move a metal's low modes far: in our tests a denser mesh raised one by half in one metal, and made a large imaginary one real in another.", "The values leave out spin–orbit coupling.", "The remaining notes are on the crystal's structure and ground state.", "A real form can lie above another if it is made at high pressure or temperature. DFT can also misrank two forms, as r²SCAN puts rutile above anatase, and hcp Co above bcc."], "caution": "Some of these results are doubtful; see the notes after them.", "values": {"highest_mode_slope_cm-1_per_GPa": 3.3, "highest_mode_gruneisen_parameter": 2.7, "least_gruneisen_parameter_of_modes_from_50_cm-1": 2.5, "modes": [{"frequency_cm-1": 105, "symmetry": "T1u", "allowed_in": "infrared", "gruneisen_parameter": 3.7, "slope_cm-1_per_GPa": 2.9, "kinetic_energy_and_motion": "Cu 68%, Au 31%"}, {"frequency_cm-1": 156, "symmetry": "T2g", "allowed_in": "Raman", "gruneisen_parameter": 2.5, "slope_cm-1_per_GPa": 2.9, "kinetic_energy_and_motion": "Zn 100%"}, {"frequency_cm-1": 167, "symmetry": "T1u", "allowed_in": "infrared", "gruneisen_parameter": 2.7, "slope_cm-1_per_GPa": 3.3, "kinetic_energy_and_motion": "Zn 66%, Au 19%, Cu 15%"}], "bulk_modulus_GPa": 135}, "structure": {"cell": {"a": 6.094}, "sites": [["Cu", "4a", 0, 0, 0], ["Au", "4b", 0.5, 0.5, 0.5], ["Zn", "8c", 0.25, 0.25, 0.25]], "relaxed_in": "r²SCAN", "starting_structure": "a measured one from the Crystallography Open Database"}, "ground_state": {"method": "r²SCAN", "program": "dft", "energy_above_hull_meV_per_atom": 15, "magnetic_order": "none"}, "notes_on_the_results": {"notes": ["If it's really a metal, free electrons largely hide the infrared lines.", "Its harmonic spectrum, by frozen waves, has a mode of 22i cm⁻¹ at X, so the crystal may distort at 0 K, and all of this is for the undistorted structure.", "The remaining notes are on the crystal's structure and ground state.", "The crystal lies 15 meV per atom above another structure of this formula, one from Alexandria in space group I-4m2."]}, "run_times": {"this_property": ["r²SCAN relaxation in a fixed cell, 3 runs (4 atoms, 16×16×16 k-mesh, 1 step): 11 to 13 s each on 4 vCPUs (Intel Xeon), summing to 37 s.", "r²SCAN DFPT Γ-point phonons with their ground state, 3 runs (4 atoms, 15×15×15 k-mesh): 68 s to 3.6 min each on 16 vCPUs, summing to 7.3 min.", "Together these used 2.0 vCPU-hours."]}}